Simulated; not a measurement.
{"formula": "YAg2Sn3Se6", "space_group": "C2/m", "property": "electric field gradients and quadrupole couplings", "method": {"name": "r²SCAN+rVV10", "program": "dft", "known_error": "In our tests on 74 crystals, 83 quadrupole couplings of various elements lay typically 10% from the measured ones, and within 25% four times in five, though small ones can be far off."}, "notes": ["The gradients are for atoms at rest. Vzz is the tensor's principal value of largest size. A site's number counts its element's sites in the structure's order.", "Spin–orbit coupling is left out, which can move the gradients at and beside Sn. In our tests it moved some heavy elements' by next to nothing, and Bi's in Bi₂Se₃ by over half."], "values": {"sites": {"Ag": {"Vzz_1e21_V_per_m2": -1.24, "asymmetry": 0.47, "Vzz_axis": "towards a neighbouring Se"}, "Y": {"Vzz_1e21_V_per_m2": 1.72, "asymmetry": 0.49}, "Sn1": {"Vzz_1e21_V_per_m2": 6.64, "asymmetry": 0.14}, "Sn2": {"Vzz_1e21_V_per_m2": -2.13, "asymmetry": 0.34}, "Se1": {"Vzz_1e21_V_per_m2": -8.19, "asymmetry": 0.17}, "Se2": {"Vzz_1e21_V_per_m2": -10.1, "asymmetry": 0.45}}}, "structure": {"cell": {"a": 7.054, "b": 12.281, "c": 7.205, "beta": 108.93}, "sites": [["Ag", "4g", 0, 0.3301, 0], ["Y", "2a", 0, 0, 0], ["Sn", "2d", 0, 0.5, 0.5], ["Sn", "4h", 0, 0.1628, 0.5], ["Se", "4i", 0.2481, 0, 0.7544], ["Se", "8j", 0.2465, 0.1642, 0.2379]], "relaxed_in": "r²SCAN+rVV10", "starting_structure": "a calculated one from the Alexandria database"}, "ground_state": {"method": "r²SCAN+rVV10", "program": "dft", "energy_above_hull_meV_per_atom": 60, "magnetic_order": "none"}, "notes_on_the_results": {"notes": ["By Löwdin's projections, Ag's d orbitals hold 9.89 electrons, and dxy + dx²−y² − (dxz + dyz)/2 − dz² is 0.00, with z along the axis of Vzz. These counts move charge from anions to cations, so they compare only between sites with like neighbours, and to about 0.03 electron. A positive imbalance makes Vzz more positive, but uneven p orbitals, which aren't counted, often outweigh it.", "At Y, Sn1, Sn2, Se1 and Se2, a coarser mesh of k-points may change the gradient by up to a quarter, or by 0.04 × 10²¹ V/m² where it is small.", "The remaining notes are on the crystal's structure and ground state.", "The ground state's Fermi level lies about 0.7 eV below a gap of about 0.4 eV, with 1 hole between them for every 12 atoms."]}, "run_times": {"this_property": ["r²SCAN+rVV10 single point with electric field gradients, 2 runs (12 atoms): 16 s (288 k-points) and 26 s (9×9×9 k-mesh) on 16 vCPUs (AMD EPYC).", "r²SCAN+rVV10 single point (12 atoms, 288 k-points): 54 s on 16 vCPUs (Intel Xeon).", "Together these used 26 vCPU-minutes."]}}